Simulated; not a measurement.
{"formula": "KNa2AuO2", "space_group": "Pnnm", "property": "Bader charges", "method": {"name": "r²SCAN, with Bader's analysis of the density", "program": "our DFT code", "known_error": "In our tests on over 100 crystals, our DFT code's and VASP's mean charges of an element differed by 0.01 e in the median, and by about 0.3 e at most, in perchlorates, where our DFT code's match a calculation with all the electrons."}, "notes": ["A Bader charge is not an oxidation state: in a salt it's usually smaller, and in an alloy it also counts how the atoms share the space.", "Our own script averages the atoms' charges, and gives any maximum of the density on a bond between two like atoms of a non-metal or metalloid to those atoms.", "The values leave out spin–orbit coupling.", "The remaining notes are on the crystal's structure and ground state.", "In our tests on compounds of Rh, Ir, Pd, Pt or Au with oxygen or a halogen, the gap in r²SCAN was typically 30 to 50% narrower than HSE06's, which may itself be too wide.", "With spin–orbit coupling a gap in r²SCAN is usually too narrow, so it needn't be nearer the real one than the gap without."], "values": {"mean_charges_e": {"K": 0.8, "Na": 0.85, "Au": 0.06, "O": -1.28}, "mean_basin_volumes_Å3": {"K": 19.9, "Na": 9.2, "Au": 31.6, "O": 18.6}}, "structure": {"cell": {"a": 5.476, "b": 10.006, "c": 3.914}, "sites": [["K", "2a", 0, 0, 0], ["Na", "4g", 0.4104, 0.2304, 0], ["Au", "2c", 0, 0.5, 0], ["O", "4g", 0.249, 0.6477, 0]], "relaxed_in": "r²SCAN", "starting_structure": "a measured one from the Crystallography Open Database"}, "ground_state": {"method": "r²SCAN", "program": "our DFT code", "energy_above_hull_meV_per_atom": 0, "magnetic_order": "none"}, "run_times": {"this_property": ["Our DFT code, r²SCAN single point with Bader charges (12 atoms, 180 k-points): 11 s on 4 vCPUs (AMD EPYC)."]}}